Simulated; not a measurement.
{"formula": "Rb2KYbF6", "space_group": "P2_1/c", "property": "refractive index and optical absorption", "method": {"name": "r²SCAN by independent particles, moved to HSE06's gap, without excitons, local fields, phonons or spin–orbit coupling", "program": "dft", "known_error": "We have no test on compounds of ytterbium, and in our tests on 54 other crystals with direct gaps over 1.2 eV, it missed the refractive index measured below the gap by 3% on average."}, "notes": ["Spin–orbit coupling, which is left out, splits a partly filled f shell, and may change the gap and this spectrum markedly.", "The onsets share the error of HSE06's gap. We have no test on such magnets, and in our tests on 44 magnetic insulators of 3d metals HSE06 missed the measured gap by 0.7 eV on average.", "The remaining notes are on the crystal's structure and ground state.", "r²SCAN binds trivalent Yb too weakly, by about 0.6 eV for each Yb atom beyond its usual error, and divalent YbCl₂ by 0.4, in our tests against measurement. It also puts Yb's filled 4f levels too high, which narrows the gap of a compound of divalent Yb or closes it.", "Beside the open 4f shell of trivalent Ce, Eu or Yb, the gap in r²SCAN usually opens at the 4f levels, and was 4 to 8 times too narrow in our tests on five oxides.", "With spin–orbit coupling a gap in r²SCAN is usually too narrow, so it needn't be nearer the real one than the gap without.", "r²SCAN can choose the wrong magnetic order, or give one to a crystal that really has none."], "caution": "Some of these results are doubtful; see the notes after them.", "structure": {"cell": {"a": 6.456, "b": 6.59, "c": 11.147, "beta": 124.99}, "sites": [["Rb", "4e", 0.2363, 0.0421, 0.7485], ["K", "2a", 0, 0, 0], ["Yb", "2d", 0.5, 0, 0.5], ["F", "4e", 0.1939, 0.1866, 0.4589], ["F", "4e", 0.2649, 0.7386, 0.4491], ["F", "4e", 0.3616, 0.0369, 0.275]], "relaxed_in": "r²SCAN", "starting_structure": "a guess, made by putting other elements into another crystal's structure, and relaxing or resizing it with learned potentials"}, "values": {"refractive_index_at_long_wavelengths": 1.36, "electronic_permittivity": 1.85, "refractive_index_at_589_nm": 1.36, "birefringence_at_long_wavelengths": 0.002, "birefringence_at_589_nm": 0.002, "abbe_number": 170, "onset_of_direct_absorption_at_1_per_μm_eV": 9.03, "onset_above_band_gap_eV": 2.22, "onset_of_direct_absorption_at_10_per_μm_eV": 10.32, "direct_absorption_at_589_nm_per_μm": 0, "efficiency_of_an_ideal_solar_cell_0.5_μm_thick_by_direct_absorption_percent": 0.0}, "ground_state": {"method": "r²SCAN", "program": "dft", "energy_above_hull_meV_per_atom": 0, "magnetic_order": "ferromagnetic", "kind_of_order_is_decided_in_this_method": false}, "notes_on_the_results": {"notes": ["The shift to HSE06's gap, of 5.58 eV, is probably set by d or f levels. It would then be false for the other transitions, and this spectrum far from the real one.", "Every transition is moved up by 5.58 eV, which makes the least direct gap 6.81 eV, as in HSE06. That is also its band gap.", "The transition across r²SCAN's least direct gap, at Γ, is forbidden or nearly so: its Kane energy 2|p|²/m is under 0.01 eV. No transition at that point up to 3.0 eV higher has a mean Kane energy of 1 eV.", "Direct absorption that is under 1 per μm, but can still matter in a thick piece, begins at the least direct gap of 6.81 eV.", "The polarisations' onsets lie close together: their spread, from where one reaches 1 per μm to where all do, is 0.03 eV.", "Up to 14 eV, the mean ε₂, smoothed by 0.1 eV, has a peak of 0.33 at 10.4 eV.", "The shift exceeds the gap that it corrects, so the strength of the absorption near the edge is uncertain. Where that absorption is strong, the index is uncertain too, even at long wavelengths. In a magnet one shift for all transitions is crude, and those within an ion's own shell, which colour many such crystals, are missing. r²SCAN misplaces the f levels of Yb, so the transitions from or to them are unreliable.", "The remaining notes are on the crystal's structure and ground state.", "The magnetic order is undecided, since the lowest states are too close to rank with confidence."]}, "run_times": {"this_property": ["HSE06 single point with band energies (20 atoms, 24 k-points, bands at 7 k-points, spin-polarised): 10 min on 16 vCPUs (Intel Xeon).", "r²SCAN single point with independent-particle optics, 2 runs (20 atoms, 96 k-points, spin-polarised): 2.7 min (1 k-point for the optics, 38 empty bands) and 12 min (86 empty bands, k·p interpolation between the k-points) on 16 vCPUs (Intel Xeon).", "Together these used 6.6 vCPU-hours."]}}